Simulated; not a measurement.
{"material": "amorphous Sc₀.₈Si₀.₂O₁.₆ on monolayer WS₂", "family": "amorphous insulators on monolayer channels", "design": {"channel": "WS2", "host": "Sc", "guest": "Si", "share": 0.2, "nitrogen": 0}, "what": "one cell of amorphous Sc₀.₈Si₀.₂O₁.₆", "formula": "Sc32O64Si8", "method": "Quenched from the melt with the learned potential PET-MAD, which also gave the vibrations, and relaxed with its cell in r²SCAN (our DFT code). The gap with vibrations is from one snapshot, so its difference from the gap at rest is noisy. A gap is at Γ. It passes over one filled level for every 20 anions, and up to as many empty ones that are spread over fewer than ten atoms. Our DFT code is version 0.2.0, and VASP is version 6.6.1, in our patched build r10. PET-MAD gives forces in two ways, as the gradient of its energy and by a quicker direct prediction, which needn't agree with it. This cell was quenched with the gradient, and the glasses in the method's own check against measurements with the direct forces. The optical permittivity is from r²SCAN in VASP.", "check_against_measurements": {"summary": "This method failed its check, against 20 barriers for holes by photoemission on MoS₂ and WS₂ of one or more layers. A change of insulator was 1.31 eV off (root mean square), where 0.5 was allowed and predicting no change gives 1.28. The values were 1.0 eV off, and the worst, one each of TiO₂ and ZnO, 2.5 eV. Three changes of channel on silica were 0.95 eV off, against 0.57. Six conduction edges by internal photoemission were from 0.4 eV too low to 1.4 eV too high. These figures are from before hydrogen was tethered to the anions in the melt. The channel's gap, which the barrier for electrons subtracts, is unchecked, as are the density, the permittivity and the bonds.", "properties": {}}, "caveats": ["By our own rule, a cell is partly crystallised if its cations' strongest Bragg peak is over half a perfect crystal's. Glassy ones have 0.15 to 0.4 of it, and some lie between.", "The hybrid's gaps of these glasses can miss those of real films by about 2 eV either way. Silica's is 9.9 eV against a measured 8.9 (Afanas'ev and Stesmans, 2000)."], "quench_ps": 13.8, "partly_crystallised": false, "density_g_cm3": 3.37, "optical_permittivity_zz": 3.663, "gap_ev": {"r2scan": 4.673, "hse06": 5.837, "dielectric_dependent_pbe0": 6.813, "dielectric_dependent_pbe0_with_vibrations": 6.534}, "cations": {"Sc": {"anions_around": 5.719, "median_bond_angstrom": 2.09}, "Si": {"anions_around": 4.0, "median_bond_angstrom": 1.635}}, "largest_force_left_ev_angstrom": 0.033, "structure_from_learned_potential": {"lattice_angstrom": [[10.949, 0.0, 0.0], [0.0, 10.949, 0.0], [0.0, 0.0, 10.949]], "sites_fractional": [["Sc", 0.3413, 0.6051, 0.5287], ["Sc", 0.3516, 0.3335, 0.436], ["O", 0.563, 0.8663, 0.1668], ["Si", 0.8549, 0.9748, 0.0953], ["O", 0.2821, 0.5046, 0.3707], ["O", 0.7143, 0.7259, 0.3287], ["O", 0.9717, 0.2778, 0.0343], ["Sc", 0.0747, 0.789, 0.5098], ["O", 0.081, 0.0348, 0.7659], ["Si", 0.5113, 0.2381, 0.2576], ["Sc", 0.7424, 0.0526, 0.8809], ["O", 0.9963, 0.9965, 0.0429], ["Si", 0.1708, 0.4106, 0.7396], ["Sc", 0.7837, 0.8892, 0.3973], ["Sc", 0.0289, 0.6564, 0.8346], ["Sc", 0.4105, 0.5917, 0.8595], ["O", 0.9183, 0.2597, 0.2718], ["O", 0.1614, 0.633, 0.529], ["O", 0.8983, 0.6672, 0.5023], ["O", 0.9232, 0.5432, 0.9622], ["O", 0.4185, 0.9265, 0.3325], ["Sc", 0.5951, 0.4673, 0.0768], ["Sc", 0.882, 0.2703, 0.4465], ["O", 0.4107, 0.7415, 0.9796], ["Sc", 0.6144, 0.1446, 0.56], ["O", 0.0298, 0.1557, 0.51], ["O", 0.3157, 0.9778, 0.8647], ["Sc", 0.3558, 0.9737, 0.4948], ["Si", 0.5349, 0.9793, 0.2596], ["O", 0.187, 0.4094, 0.1149], ["O", 0.0964, 0.8011, 0.318], ["O", 0.8237, 0.9594, 0.7528], ["O", 0.512, 0.5749, 0.2098], ["O", 0.7798, 0.1021, 0.0717], ["Sc", 0.111, 0.4733, 0.4557], ["O", 0.2811, 0.1451, 0.4803], ["Sc", 0.4658, 0.0659, 0.7989], ["Sc", 0.0533, 0.1333, 0.9159], ["O", 0.0434, 0.4935, 0.7465], ["O", 0.648, 0.0076, 0.3499], ["O", 0.7885, 0.487, 0.1715], ["O", 0.893, 0.1826, 0.8213], ["Sc", 0.6413, 0.3273, 0.8066], ["Sc", 0.1864, 0.892, 0.76], ["O", 0.6507, 0.5775, 0.6245], ["O", 0.7398, 0.4451, 0.4564], ["O", 0.5596, 0.4852, 0.8575], ["Sc", 0.3424, 0.0596, 0.0272], ["O", 0.8864, 0.9393, 0.2357], ["O", 0.789, 0.4246, 0.7545], ["O", 0.1758, 0.7516, 0.9147], ["O", 0.732, 0.3489, 0.9702], ["O", 0.2684, 0.4753, 0.8331], ["Sc", 0.9332, 0.0734, 0.6556], ["O", 0.9293, 0.9171, 0.5221], ["Sc", 0.8261, 0.5826, 0.3455], ["Sc", 0.081, 0.6507, 0.2198], ["O", 0.2319, 0.3983, 0.6043], ["O", 0.5994, 0.3285, 0.6196], ["O", 0.3952, 0.6611, 0.6954], ["Sc", 0.9169, 0.3641, 0.8772], ["O", 0.5651, 0.9837, 0.9247], ["O", 0.1983, 0.1682, 0.0468], ["Sc", 0.8462, 0.8125, 0.6541], ["O", 0.2439, 0.6613, 0.1306], ["O", 0.4087, 0.2012, 0.9176], ["O", 0.2482, 0.9008, 0.0982], ["O", 0.1581, 0.3054, 0.3702], ["O", 0.4818, 0.0164, 0.6163], ["Sc", 0.6027, 0.8191, 0.9863], ["Sc", 0.5575, 0.7477, 0.629], ["Sc", 0.0858, 0.944, 0.2055], ["Si", 0.6144, 0.4553, 0.5428], ["O", 0.4154, 0.4512, 0.0294], ["O", 0.6937, 0.8416, 0.5566], ["O", 0.7038, 0.6332, 0.0154], ["O", 0.0048, 0.5263, 0.3168], ["O", 0.2221, 0.8892, 0.5756], ["O", 0.1327, 0.2935, 0.8263], ["O", 0.8589, 0.6595, 0.7574], ["O", 0.0437, 0.7834, 0.706], ["O", 0.6069, 0.7445, 0.8114], ["Sc", 0.0914, 0.2712, 0.1796], ["Sc", 0.5357, 0.726, 0.3014], ["Sc", 0.8039, 0.2773, 0.1295], ["Si", 0.8373, 0.5903, 0.0747], ["O", 0.9174, 0.6881, 0.1494], ["O", 0.7803, 0.8861, 0.0026], ["O", 0.4872, 0.1039, 0.186], ["O", 0.4797, 0.4712, 0.4849], ["O", 0.7901, 0.1485, 0.5431], ["O", 0.631, 0.1491, 0.7627], ["Sc", 0.7056, 0.5933, 0.827], ["Sc", 0.2826, 0.3338, 0.9679], ["O", 0.9667, 0.3973, 0.5384], ["O", 0.5208, 0.219, 0.4057], ["Sc", 0.3359, 0.498, 0.1908], ["Si", 0.2725, 0.7693, 0.0298], ["Sc", 0.8701, 0.5248, 0.6189], ["Si", 0.1458, 0.1656, 0.4221], ["O", 0.1315, 0.0916, 0.2931], ["O", 0.3865, 0.3164, 0.2507], ["O", 0.4575, 0.7315, 0.4696], ["O", 0.6207, 0.308, 0.1903]]}, "structure_after_r2scan": {"lattice_angstrom": [[11.013, 0.007, 0.046], [0.007, 11.097, -0.195], [0.046, -0.195, 10.838]], "sites_fractional": [["Sc", 0.345, 0.604, 0.5258], ["Sc", 0.3499, 0.332, 0.435], ["O", 0.5654, 0.8656, 0.1709], ["Si", 0.8535, 0.9773, 0.0944], ["O", 0.2843, 0.4983, 0.3718], ["O", 0.7174, 0.7261, 0.3314], ["O", 0.9709, 0.2846, 0.0334], ["Sc", 0.0757, 0.788, 0.5093], ["O", 0.0792, 0.0372, 0.7655], ["Si", 0.5098, 0.236, 0.254], ["Sc", 0.7377, 0.0561, 0.8811], ["O", 0.9946, 0.9962, 0.042], ["Si", 0.1737, 0.412, 0.7397], ["Sc", 0.7811, 0.8913, 0.4012], ["Sc", 0.0264, 0.661, 0.8343], ["Sc", 0.4168, 0.5868, 0.8593], ["O", 0.9165, 0.2632, 0.2719], ["O", 0.1657, 0.6361, 0.5258], ["O", 0.9016, 0.6668, 0.5031], ["O", 0.919, 0.548, 0.9605], ["O", 0.4145, 0.9256, 0.3369], ["Sc", 0.5949, 0.4621, 0.074], ["Sc", 0.8798, 0.2702, 0.448], ["O", 0.4104, 0.7406, 0.9802], ["Sc", 0.6128, 0.1427, 0.5527], ["O", 0.0274, 0.1604, 0.5095], ["O", 0.3161, 0.9755, 0.8653], ["Sc", 0.348, 0.9818, 0.4979], ["Si", 0.5309, 0.9778, 0.2657], ["O", 0.1874, 0.4118, 0.1153], ["O", 0.0921, 0.8011, 0.3165], ["O", 0.8259, 0.9641, 0.7549], ["O", 0.5128, 0.5716, 0.2107], ["O", 0.7832, 0.1049, 0.0708], ["Sc", 0.1111, 0.4756, 0.4558], ["O", 0.2761, 0.1494, 0.4784], ["Sc", 0.4653, 0.0673, 0.8016], ["Sc", 0.0459, 0.1354, 0.9176], ["O", 0.0517, 0.4994, 0.7487], ["O", 0.6401, 0.0068, 0.3622], ["O", 0.7887, 0.4871, 0.1709], ["O", 0.8911, 0.1881, 0.8179], ["Sc", 0.6546, 0.3273, 0.801], ["Sc", 0.1831, 0.8947, 0.7626], ["O", 0.6561, 0.5712, 0.624], ["O", 0.7417, 0.4445, 0.4492], ["O", 0.5665, 0.4818, 0.8586], ["Sc", 0.3326, 0.0598, 0.0306], ["O", 0.8815, 0.9431, 0.236], ["O", 0.7987, 0.4276, 0.7547], ["O", 0.1751, 0.7488, 0.9171], ["O", 0.7334, 0.3498, 0.9695], ["O", 0.2781, 0.4673, 0.8318], ["Sc", 0.9315, 0.075, 0.6528], ["O", 0.9284, 0.9153, 0.5232], ["Sc", 0.8303, 0.5845, 0.3434], ["Sc", 0.0813, 0.6485, 0.2164], ["O", 0.2307, 0.398, 0.6011], ["O", 0.6117, 0.3267, 0.6137], ["O", 0.4017, 0.6531, 0.6954], ["Sc", 0.9271, 0.3678, 0.8733], ["O", 0.5674, 0.9809, 0.9194], ["O", 0.1903, 0.1711, 0.0446], ["Sc", 0.8477, 0.814, 0.6572], ["O", 0.2474, 0.6616, 0.1325], ["O", 0.4031, 0.1949, 0.9262], ["O", 0.2448, 0.8994, 0.1002], ["O", 0.156, 0.3056, 0.3684], ["O", 0.4744, 0.0307, 0.6144], ["Sc", 0.6027, 0.8217, 0.9854], ["Sc", 0.563, 0.7366, 0.6297], ["Sc", 0.0799, 0.9417, 0.2064], ["Si", 0.6173, 0.4506, 0.538], ["O", 0.4169, 0.4455, 0.0285], ["O", 0.6942, 0.8389, 0.5623], ["O", 0.7019, 0.634, 0.0217], ["O", 0.0098, 0.5267, 0.314], ["O", 0.2215, 0.8893, 0.5783], ["O", 0.1274, 0.2997, 0.8249], ["O", 0.8582, 0.6625, 0.7564], ["O", 0.0422, 0.7854, 0.7079], ["O", 0.608, 0.7361, 0.8143], ["Sc", 0.0896, 0.277, 0.1795], ["Sc", 0.5408, 0.7245, 0.2993], ["Sc", 0.8041, 0.2817, 0.1282], ["Si", 0.8338, 0.5914, 0.0778], ["O", 0.9136, 0.6858, 0.1589], ["O", 0.7784, 0.8874, 0.0023], ["O", 0.4872, 0.0978, 0.1886], ["O", 0.4807, 0.4651, 0.488], ["O", 0.7895, 0.144, 0.5391], ["O", 0.6289, 0.1509, 0.7637], ["Sc", 0.7112, 0.5915, 0.8326], ["Sc", 0.2819, 0.3317, 0.967], ["O", 0.9658, 0.4016, 0.5359], ["O", 0.5183, 0.2214, 0.4035], ["Sc", 0.3382, 0.4972, 0.1915], ["Si", 0.2727, 0.7672, 0.032], ["Sc", 0.8651, 0.5276, 0.6147], ["Si", 0.1426, 0.1693, 0.4197], ["O", 0.1282, 0.0915, 0.2903], ["O", 0.3848, 0.312, 0.2456], ["O", 0.4649, 0.7235, 0.4686], ["O", 0.6184, 0.3043, 0.186]]}, "run_times": ["r²SCAN and HSE06 on the channel in our DFT code, 2 runs (3 to 12 atoms): 22 to 28 s each on 16 vCPUs (AMD EPYC, Intel Xeon).", "melt and quench of the film with PET-MAD, 16 runs (129 atoms): 1,829 to 2,538 s each on 4 vCPUs (AMD EPYC).", "relaxation of the sheet on the film with PET-MAD and D3, 16 runs (165 atoms): 393 to 1,036 s each on 4 vCPUs (AMD EPYC).", "r²SCAN+rVV10 relaxation of the stack in our DFT code, 16 runs (165 atoms): 64 to 180 s each on 16 vCPUs (AMD EPYC, Intel Xeon).", "melt, quench and vibrations of the glass with PET-MAD, on its energy's gradient, 6 runs (104 atoms): 3,682 to 3,884 s each on 4 vCPUs (AMD EPYC).", "r²SCAN relaxation of the glass in our DFT code, 6 runs (104 atoms): 75 to 709 s each on 16 vCPUs (AMD EPYC, Intel Xeon).", "levels of the glass in our DFT code, once with HSE06 and twice with dielectric-dependent PBE0, 6 runs (104 atoms): 273 to 577 s each on 16 vCPUs (AMD EPYC, Intel Xeon)."]}